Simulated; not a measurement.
{"formula": "CaSi2B2O8", "space_group": "Pnma", "property": "relaxed structure and ground state", "method": {"name": "r²SCANh", "program": "dft", "in_general": "The crystal is relaxed with density functional theory in a plane-wave PAW code, using r²SCANh, a hybrid of r²SCAN with a tenth of exact exchange, with spin. DFT starts from a learned potential's guess (PET-MAD or PET-OMat) where that lies near the starting structure, and from the starting structure too where the guess goes far. A few collinear magnetic orders are tried wherever a moment survives, and the relaxation keeps the starting symmetry unless such an order lowers it. All this is at 0 K, for perfectly ordered crystals, without zero-point energy, spin–orbit coupling, a Hubbard U or long-range dispersion forces. Here r²SCAN relaxes each crystal first and searches its magnetic orders. r²SCANh then relaxes it again on a coarser k-mesh, and its energy is corrected to the usual mesh by the change that r²SCAN shows between the two. That leaves an error of about 2 meV per atom in an insulator, and up to 20 in a metal. Where both functionals give a crystal no moments and a gap of over 0.15 eV, and r²SCAN shows that the coarser mesh displaces its structure, that is corrected in the same way."}, "structure": {"cell": {"a": 8.024, "b": 7.719, "c": 8.753}, "sites": [["Ca", "4c", 0.1148, 0.25, 0.0768], ["Si", "8d", 0.0531, 0.0555, 0.6925], ["B", "8d", 0.2417, 0.0795, 0.4195], ["O", "4c", 0.3165, 0.25, 0.429], ["O", "4c", 0.4863, 0.25, 0.8364], ["O", "8d", 0.1009, 0.0784, 0.3141], ["O", "8d", 0.1262, 0.0421, 0.8649], ["O", "8d", 0.1931, 0.0035, 0.5679]], "relaxed_in": "r²SCANh", "starting_structure": "a measured one from the Crystallography Open Database", "before_relaxation": {"space_group": "Pnma", "cell": {"a": 8.037, "b": 7.722, "c": 8.757}, "sites": [["Ca", "4c", 0.1145, 0.25, 0.0765], ["Si", "8d", 0.0533, 0.0557, 0.6925], ["B", "8d", 0.2411, 0.0794, 0.4192], ["O", "4c", 0.3162, 0.25, 0.4282], ["O", "4c", 0.4863, 0.25, 0.836], ["O", "8d", 0.1004, 0.0782, 0.3135], ["O", "8d", 0.1263, 0.0423, 0.865], ["O", "8d", 0.1929, 0.0032, 0.568]]}}, "values": {"volume_Å3_per_atom": 10.43, "density_g_per_cm3": 3.01, "formation_energy_eV_per_atom": -3.016, "band_gap_eV": 7.43, "least_direct_gap_eV": 7.43, "magnetic_order": "none"}, "measured": ["Measured at 298 K: a = 8.037 Å, b = 7.722 Å and c = 8.757 Å (Sugiyama and Takéuchi, Zeitschrift für Kristallographie 173, 293, 1985; COD 9011472). The relaxed volume is 0.2% smaller. In the measured cell, the relaxed fractional coordinates put every atom within 0.01 Å of its measured place."], "notes_on_the_results": {"notes": ["Relaxed CaSi₂B₂O₈: space group Pnma, 52 atoms in the primitive cell, 10.43 Å³ per atom, 3.01 g/cm³", "Neighbours: Ca has 7 O at 2.39 to 2.49 Å [2 more O at 3.01 Å]. Si has 4 O (2 at 1.61 and 2 at 1.62 Å) [SiO₄ tetrahedron]. B has 4 O at 1.45 to 1.49 Å. O1 has 2 B at 1.45 Å (131° apart) and 1 Ca at 2.39 Å. O2 has 2 Si at 1.61 Å (137° apart). O3, O4 and O5 have 1 B at 1.46 to 1.49 Å, 1 Si at 1.61 to 1.62 Å (B–O–Si 126 to 133°) and 1 Ca at 2.45 to 2.49 Å. The shortest Si–Si distance is 3.00 Å and Ca–Si 3.38 Å.", "Formation energy: −3.016 eV per atom, from fcc Ca (space group Fm-3m), Si (space group Fd-3m), α-rhombohedral B (space group R-3m) and O₂ molecules.", "Magnetism: no moments.", "r²SCAN had relaxed the crystal to 10.49 Å³ per atom.", "Band gap (r²SCANh): 7.43 eV, direct, at Γ. On this structure r²SCAN's gap is 6.52 eV, and direct."]}, "run_times": {"this_calculation": ["The learned potential PET-MAD, first guess at the structure, which DFT may not use (52 atoms): 14 s on 4 vCPUs (Intel Xeon).", "r²SCAN single point, 2 runs (52 atoms): 12 s (8 k-points) and 71 s (3×3×3 k-mesh, spin-polarised) on 4 vCPUs.", "r²SCAN single point, 2 runs (52 atoms, 96 k-points): 22 to 44 s each on 16 vCPUs (Intel Xeon).", "r²SCAN relaxation (52 atoms, 3×3×3 k-mesh, 6 steps): 4 s on one H100 GPU.", "r²SCANh relaxation (52 atoms, 8 k-points, 5 steps): 58 s on 16 vCPUs (AMD EPYC).", "r²SCAN single point with band energies, 2 runs (52 atoms, 3×3×3 k-mesh): 7 s (bands at 4 k-points) and 21 s (bands at 42 k-points) on 16 vCPUs (AMD EPYC).", "r²SCANh single point (52 atoms, 3×3×3 k-mesh): 31 s on 16 vCPUs (AMD EPYC).", "Together these used 55 vCPU-minutes and 4 s of an H100."]}}